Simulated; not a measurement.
{"formula": "Ac2AgIrO8", "space_group": "P-1", "property": "plasma frequency and Fermi velocity", "method": {"name": "r²SCAN", "program": "The DFT code and BoltzTraP2 26.3.1", "known_error": "In our tests on 28 metals, its plasma frequencies missed the measured ones by 13% in the median and were mostly too high, most of all in the magnets Fe and FeSn, at 1.7 and 2.6 times the measured."}, "notes": ["BoltzTraP2 interpolated the bands from 936 irreducible k-points. The sums over the Fermi surface are at 300 K, without spin–orbit coupling. The plasma frequency is Drude's, unscreened. All electrons are taken to have one mean free path λ, which isn't calculated. Correlations that make electrons heavier are left out.", "These are the figures of the magnetic order that is given, and can change much with that order.", "The remaining notes are on the crystal's structure and ground state.", "Without a U, r²SCAN can turn an insulating oxide or halide with moments into a metal.", "The magnetic orders were compared without spin–orbit coupling, which is strong on Ir, and can change which is lowest.", "r²SCAN can give a metal moments that are too large, or that the real one lacks, and can choose the wrong order."], "caution": "Some of these results are doubtful; see the notes after them.", "structure": {"cell": {"a": 4.404, "b": 5.428, "c": 7.209, "alpha": 84.51, "beta": 87.71, "gamma": 84.33}, "sites": [["Ag", "1a", 0, 0, 0], ["Ac", "2i", 0.3015, 0.485, 0.7546], ["Ir", "1b", 0, 0, 0.5], ["O", "2i", 0.2086, 0.0112, 0.7419], ["O", "2i", 0.2123, 0.2491, 0.3769], ["O", "2i", 0.2183, 0.6626, 0.0613], ["O", "2i", 0.2952, 0.7526, 0.4388]], "relaxed_in": "r²SCAN", "starting_structure": "a calculated one from the Alexandria database"}, "values": {"plasma_frequency_eV": 0.26, "rms_fermi_velocity_1e5_m_per_s": 0.88, "resistivity_times_mean_free_path_1e-16_ohm_m2": 740, "lowest_plasma_frequency_eV": 0.16, "highest_plasma_frequency_eV": 0.34, "resistivity_times_mean_free_path_along_best_axis_1e-16_ohm_m2": 412, "resistivity_times_mean_free_path_along_worst_axis_1e-16_ohm_m2": null}, "ground_state": {"method": "r²SCAN", "program": "dft", "energy_above_hull_meV_per_atom": 72, "magnetic_order": "antiferromagnetic"}, "notes_on_the_results": {"notes": ["The plasma frequency is 0.34 eV at 7° from the normal to the bc plane, 0.24 at 15° from the normal to the ac plane and 0.16 at 10° from c, with a root mean square of 0.26. On their own k-mesh, these sums have 0.046 states per eV and atom at the Fermi level.", "The resistivity times λ is 412 × 10⁻¹⁶ Ω m² at 2° from the normal to the bc plane, 970 at 18° from the normal to the ac plane and 1700 at 17° from c, with a harmonic mean of 740. A product of over 999 isn't given as a value, since it is only rough, and the k-mesh's noise can make it far too low.", "A plasma frequency under 0.2 eV may be mostly the k-mesh's noise.", "In this method it has few carriers, whose number rests on a slight overlap of the bands, so these figures are only rough."]}, "run_times": {"this_property": ["r²SCAN single point with band energies, 6 runs (24 atoms, 288 k-points, spin-polarised): from 4.3 min (bands at 320 k-points) to 9.1 min (bands at 468 k-points) on 16 vCPUs (Intel Xeon), summing to 39 min.", "BoltzTraP2, band interpolation and Boltzmann transport, 3 runs (24 atoms, 8 bands): from 2 s (121 irreducible k-points) to 5 s (936 irreducible k-points) on 4 vCPUs (AMD EPYC), summing to 10 s.", "Together these used 10 vCPU-hours."]}}